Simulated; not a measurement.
{"film": "Ir", "face": "Ir(111)", "precursor": "Ir(EtCp)(CO)2", "co_reactants": ["(CH3)3CNH2"], "abbreviations": {"EtCpH": "1-ethylcyclopentadiene, C7H10", "EtCp": "ethylcyclopentadienyl, C7H9"}, "about": "A calculated cycle of thermal atomic layer deposition (ALD), in growth on one face of the film itself, so it says nothing of nucleation on another material. Its values are calculated, and use a measurement only where they say so. The precursor and the process may never have been tried, and volatility wasn't calculated. * marks an adsorbed species, (g) a gas and (s) a solid. Formulas show which atoms are joined, and no multiple bonds.", "caveat": "In rev-vdW-DF2's tests of this slab with Cl, CO and an adatom, a finer k-mesh than the energies' moved an energy of adsorption by up to 0.02 eV (1.0%), a wider cell (where the site was the same) by 0.05 eV (2.3%), and more held layers by 0.06 eV (2.9%), where the percentages are of those energies' mean size.", "series": ["Thermal ALD on Ir(111) with (CH3)3CNH2, in which the metal's precursor changes", "Thermal ALD on Ir(111) from Ir(EtCp)(CO)2, in which the co-reactant changes", "Thermal ALD from Ir(EtCp)(CO)2 and (CH3)3CNH2, in which the film or its face changes"], "conditions": "Ir(EtCp)(CO)2 at 10 Pa for 2 s, then (CH3)3CNH2 at 100 Pa for 10 s, each followed by 5 s in vacuum.", "method": {"slab": "The slab was cut from the crystal at rev-vdW-DF2's lattice (a = 3.859 Å), and is 11.1 Å thick, with its lowest 67% of atoms held.", "dft": "Plane-wave PAW DFT in our DFT code. Each adsorbed fragment and each step was calculated alone on a slab about 11 to 14 Å wide. Learned potentials proposed poses and paths, and rev-vdW-DF2 gave the structures and the adsorbates' harmonic vibrations. r²SCAN+rVV10, optB88-vdW and RPBE are single points on those. optB88-vdW is close kin to rev-vdW-DF2, so their agreement shows little. RPBE has no dispersion, and can leave a molecule unbound on those structures, which acts as a false barrier to its landing, so its kinetics means little for bulky precursors.", "network": "The steps were listed by rule: the loss of each ligand, the scissions of small fragments, chosen transfers of H and of ligands, and the ways to volatile products. A step outside that list may be faster. A metal complex or silane that any of our cycles doses is taken only in the pose in which it lands, even where a step makes it on the face. Some have a form that is lower by 0.2 to about 2 eV, so such a step can be far too slow. A larger ligand breaks down only by the one or two routes that a rough search with the learned potential PET-MAD found easiest, and takes H in one order. That choice matters: for one Ru precursor, adding other cycles' carbon fragments cut the growth 7 to 600 times, and the precursor's own deposition thousands of times.", "rates": "Harmonic transition-state theory, on the adsorbates' own modes less a saddle's lowest, with those under 50 cm⁻¹ raised to that, and ideal gases with their full entropy. There's no tunnelling, and equivalent paths count once. Diffusion and a molecule's landing in its adsorbed state are assumed to have no barrier. An atom joins or leaves a solid, with no barrier, as a bare adatom. On a flat face a lone one usually lies well above the solid, so the last ligand may leave more easily at a real step or island. A metal atom can also do so with one of the face's O, as at a kink, and in a further run with one halogen. Either can give etching, which may or may not be real. Where DFT's layers of a compound film's own elements, or of Al or Zn, gather into islands, atoms also pass straight between those and the solids, which can speed etching as well as growth, though a step's values are a lone adatom's. Other atoms first have to leave theirs.", "simulation": "Our own mean-field rate equations, with 15 sites a nm² and nothing fitted to measurements, ran from the clean face for up to 100 cycles. Residues can go on building up for thousands, so even a growth that isn't marked as still changing may later fall, or stop. By-products never return, one with a metal, Si or B but no C or H leaves no faster than its vapour pressure in that functional allows (where it isn't also a reactant, and the calculated solids and 100 Pa of O2 can make it up; RPBE's is often many powers of ten above the others', and can give false etching), and the face keeps its structure. In a cycle, residues stay on top and block the face, and a solid that their chemical potentials favour is only noted. The precursor was also run by itself, on the steps that all its cycles on this face share, and once more with its metal's carbides, nitrides, oxides and phosphides free to grow and one atomic layer of the film within reach. Any carbon of its own can also become graphite, with no barrier, in a third such run, and in no other. In those three its own O, and its N except on a nitride, are crowded as its other fragments are. No other solid has a surface of its own, so the model can miss the growth of an oxide that ends a real window. The cycles ended sooner only where they repeated exactly, or were very slow to integrate. Any others are marked as still changing if their deposit varied by over 5% plus 0.005 atoms a nm² in the last 30, unless they swing. A swing's mean can depend on the time steps. Bare foreign adatoms that are under 1e-20 a site name no solid, unless the face also holds islands of them, or bare carbon chains.", "crowding": "A fragment's binding weakens as in DFT's layers of it, or of one with the same two or more atoms other than H, and steeply beyond the densest, which a small cell can make too sharp for a large ligand. Any other, and NH3, is raised by the layer's spreading pressure times its van der Waals footprint, and if it's volatile by at most its binding. Any attraction in DFT's layers is left out, unless single atoms gather into islands. A gas with a calculated vapour pressure counts as volatile above 1e-4 Pa, a sharp switch that can itself start or stop the growth. Only this cycle's own layers lend their curves, so another cycle on this face may crowd the same fragment differently. A molecule that may lie on top of the layer takes almost no room, so one that evaporates slowly can pile up past a layer. A metal complex's saddle is raised as its reactants are, and any other by the mean of its two sides. There are no hydrogen bonds between unlike species, so NH3 and H2O are hindered too much. In 5678 of our rev-vdW-DF2 calculations of a fragment or a saddle in a layer of another, made after this rule was chosen, the mean rise was 0.52 eV, and 0.80 eV by this rule, whose mean error was 0.50 eV (77% of the rises' mean size). 40% of those layers were of O, CO, Cl or F, and 75% on pure metals. A full layer can jam, since a step's products need their whole size in it, which can give a false lack of growth. Growth can be very sensitive to those sizes: making one residue 7% smaller cut one cycle's a hundredfold, and giving fragments that differ only in H their own sizes, in place of one, moved some onsets by over 200 K, in several functionals alike. The model also assumes that H crowds only H, that bare metal atoms crowd only each other, that a co-reactant's own O, N, halogen, Si, B, Al or Zn species crowd only each other (but for O beside a halide or oxide precursor), and that all the rest crowd each other. In DFT's layers those groups do crowd each other. The assumption stands in for a real layer's defects and for reactions on top of it, so the groups' amounts can add up to more than a real face holds. One further run has a single group. Where a layer was calculated in two cells, and its lone fragment binds more strongly in the wider one than in the narrower, that gain counts as part of the crowding here, also for the fragments that take its curve, and so isn't in the printed steps."}, "checks_against_measurements": ["This model missed our pass mark against published processes (70% of each outcome right, and temperatures within 50 K, better than guessing their median and 75% in order). So did an earlier version, whose cases guided its changes. It ran at its own doses, on flat faces, and is fitted to no case, but wasn't built blind to any. Growth counted, self-limited or not, at any temperature that the paper tried, unless one foreign solid stayed favoured. The figures are rev-vdW-DF2's. Its new cases are too few for a pass. Of 6 processes that grew the metal, it grew it in 3, but all of those are just old cases with one more dose. In 6 that grew an oxide or a nitride, it grew no metal, but nothing else either. For 7 precursors, its temperatures of decomposition were a mean 219 K from the published ones (42% of the absolute temperature; +162 K with its sign), or 120 K (23%; +40 K) if their carbon can become graphite, against 85 K for guessing their median. Many of the published ones are only upper bounds, and one is disputed. On the old cases, which are no test of the changes, it grew the metal in 19 of the 24 that did (RPBE in 4, and rev-vdW-DF2 in 2 if every adsorbate crowds every other), and wrongly in 3 of the 11 that didn't. It was off by 78 K (16%; +58 K) in 18 lowest reported temperatures of growth, against 47 K for guessing, and by 267 K (50%; +255 K) in 8 of decomposition, or 126 K (24%; +37 K) with graphite, against 86 K. Temperatures outside 50 to 650 °C count as those ends, and without graphite 9 of the 15 precursors didn't decompose below 650 °C. Most of the processes that grew the metal burn the ligands of Ru, Rh or Ir, and none confirms the model's growth from a chloride, or of a silicide or an aluminide.", "Against the tabulated enthalpies of 26 whole reactions of 12 precursors (halides, carbonyls and RuO₄), for each molecule of precursor, the mean absolute error was 1.57 eV (47% of the mean size) in rev-vdW-DF2, 1.59 (47%) in r²SCAN+rVV10, 1.94 (57%) in optB88-vdW and 1.76 (52%) in RPBE. Every one was too far uphill in every method, so the methods' spread doesn't show this error. VASP repeated three of them in all but RPBE, and was a further 0.05 to 0.36 eV uphill (2% to 13% of the error). In rev-vdW-DF2, 93 differences between them of over 0.3 eV (5.1 on average) were 15% off, and 95% had the right sign. So rev-vdW-DF2 missed our pass mark (0.5 eV and 15%). For 3 that burn two precursors' ligands, the mean absolute error was 5.53 eV (8.9% of the mean size) in rev-vdW-DF2, 4.46 (7.1%) in r²SCAN+rVV10, 5.67 (9.1%) in optB88-vdW and 4.88 (7.8%) in RPBE. So rev-vdW-DF2 missed our pass mark (the same).", "Against 15 barriers of small molecules on Ru, Rh, Ir and NiAl, derived from measurements (three are those of functionals that match molecular beams, one of them RPBE), the mean absolute error was 0.41 eV (46% of the mean size) in rev-vdW-DF2, 0.50 (55%) in r²SCAN+rVV10, 0.35 (39%) in optB88-vdW and 0.16 (18%) in RPBE. On average rev-vdW-DF2 put the 7 from the gas 0.56 eV (77%) too low, the 5 splittings on the surface 0.29 eV (31%) too low and the 3 recombinations 0.28 eV (22%) too high. In rev-vdW-DF2, 29 differences between them of over 0.2 eV (0.87 on average) were 58% off, and 86% had the right sign. So rev-vdW-DF2 missed our pass mark (0.2 eV and 25%, with differences under 50% off and 85% right in sign). RPBE met it. Trends between faces are barely tested. No measured case had a halogen, a precursor or a large ligand, or was on Mo or a silicide.", "Against 9 binding energies of H, O and small molecules on Ru, Rh and Ir, derived from measurements, the mean absolute error was 0.33 eV (29% of the mean size) in rev-vdW-DF2, 0.49 (43%) in r²SCAN+rVV10, 0.33 (29%) in optB88-vdW and 0.29 (25%) in RPBE. In rev-vdW-DF2, all of them were too strong. RPBE's error is mostly that of NH₃ and two alkanes, which it binds too weakly or not at all. In rev-vdW-DF2, 7 differences between them of over 0.2 eV (0.61 on average) were 25% off, and 100% had the right sign. So rev-vdW-DF2 missed our pass mark (0.2 eV and 25%, with differences under 50% off and 85% right in sign). Trends between faces are barely tested. No measured case had a halogen, a precursor or a large ligand, or was on Mo or a compound."], "this_network": {"fragments": 107, "steps": {"with a saddle": 159, "with no saddle on their lowest proposed path": 1, "with an estimated top": 2}, "layers": 17}, "how_steps_are_given": "Each functional's list is the reaction energy and the barrier (electronic, in eV), and log10 of the rate constant per second at 200, 300 and 400 °C. All are for the bare face, and count from reactants that lie apart, so crowding changes them. A rate is the constant times each reactant's coverage, and a landing's is for one site at its dose's pressure. The bonds and the prefactor are rev-vdW-DF2's, and the prefactor goes with the electronic barrier at 300 °C. The lists of fastest steps rank only scissions, chosen transfers and desorption, and not additions or most other reverse steps, which may be faster.", "cycle": {"simulation": "rev-vdW-DF2's at 325 °C", "outcome": "self-limited growth, with solid C favoured", "its last cycle's balance for each Ir atom, to two figures, without traces but with side reactions, which an endless supply of gas can make huge": "Ir(EtCp)(CO)2(g) → Ir(s) + cyclo[C(CHCH3)CHCHCHCH](g) + 2 CO(g) + 0.5 H2(g)", "doubt": "For its gases to leave at 325 °C, the model's crowding has to weaken their binding: cyclo[C(CHCH3)CHCHCHCH]'s by at least 1.2 eV. On a real face they may stay, or react in another way.", "route": "One closed route along that cycle's net flows, for one unit of Ir. Others run beside it, so its net reaction needn't be the balance. On balance this route takes up no (CH3)3CNH2.", "net": {"reaction": "Ir(EtCp)(CO)2(g) → Ir(s) + cyclo[C(CHCH3)CHCHCHCH](g) + 2 CO(g) + 1/2 H2(g)", "electronic energy, and free energy at 200, 300 and 400 °C with each gas at 1 bar, in eV": {"rev-vdW-DF2": [2.37, 0.34, -0.03, -0.39], "r²SCAN+rVV10": [2.62, 0.59, 0.22, -0.14], "optB88-vdW": [2.28, 0.25, -0.11, -0.48], "RPBE": [2.29, 0.26, -0.11, -0.47]}, "agreement": "The functionals disagree on the sign at 300 °C, where they differ by up to 0.33 eV, or 281% of its mean size.", "by_other_methods": {"about": "Enthalpy at 298 K, partly from measurement. The gases and the solid's free atoms are in each method, in Gaussians, with rev-vdW-DF2's vibrations. The atoms condense by their elements' measured enthalpies of sublimation (CRC Handbook, 2000), and a compound forms from its elements in rev-vdW-DF2. It has no spin–orbit coupling, whose lowering of a heavy atom would put deposition further downhill. No rate or simulation uses it. Against the tabulated enthalpies of 12 reductions of gaseous halides and oxides by H₂, the mean absolute error was 0.46 eV (20% of the mean size) in ωB97M-V, 0.55 (23%) in ωB97M(2) and 0.35 (15%) in CCSD(T). So ωB97M-V missed our pass mark (0.5 eV and 15%). On the 26 reactions by which the slabs' methods were checked, the mean absolute error was 0.72 eV (21% of the mean size) in ωB97M-V, 0.85 (25%) in ωB97M(2) and 0.32 (9.4%) in CCSD(T). On the 3 that burn ligands, the mean absolute error was 1.68 eV (2.7% of the mean size) in ωB97M-V, 1.68 (2.7%) in ωB97M(2) and 0.32 (2.1%) in CCSD(T) (on the 1 that gave a value). No scored case had Rh or Ir.", "enthalpy_at_25_°C_eV": {"CCSD(T)": 2.09, "ωB97M-V": 1.91, "ωB97M(2)": 2.76}}}, "doses": [{"dose": "Ir(EtCp)(CO)2", "sum": "Ir(EtCp)(CO)2(g) → Ir(s) + cyclo[C(CHCH3)CHCHCHCH](g) + 2 CO(g) + 1/2 H2(g)", "steps": [{"step": "Ir(EtCp)(CO)2(g) → Ir(EtCp)(CO)2*", "rev-vdW-DF2": [-3.63, 0.0, 3.6, 3.6, 3.6], "r²SCAN+rVV10": [-4.21, 0.0, 3.6, 3.6, 3.6], "optB88-vdW": [-3.58, 0.0, 3.6, 3.6, 3.6], "RPBE": [-1.08, 0.0, 3.6, 3.6, 3.6]}, {"step": "Ir(EtCp)(CO)2* → Ir(EtCp)(CO)* + CO*", "rev-vdW-DF2": [-0.57, 0.19, 10.5, 10.9, 11.3], "r²SCAN+rVV10": [-0.64, 0.17, 10.7, 11.2, 11.4], "optB88-vdW": [-0.61, 0.15, 11.0, 11.3, 11.6], "RPBE": [-1.18, 0.0, 13.0, 13.1, 13.1], "bonds_at_the_saddle": "Ir–C 2.38 Å", "log10_prefactor": 12.6}, {"step": "Ir(EtCp)(CO)* → Ir(EtCp)* + CO*", "rev-vdW-DF2": [-0.27, 0.07, 12.0, 12.1, 12.2], "r²SCAN+rVV10": [-0.31, 0.04, 12.3, 12.3, 12.4], "optB88-vdW": [-0.29, 0.05, 12.1, 12.2, 12.3], "RPBE": [-0.48, 0.05, 12.2, 12.3, 12.3], "bonds_at_the_saddle": "Ir–C 2.48 Å", "log10_prefactor": 12.7}, {"step": "Ir(EtCp)* → Ir(cyclo[C(CHCH3)CHCHCHCH])* + H*", "rev-vdW-DF2": [0.16, 0.78, 5.8, 7.0, 7.9], "r²SCAN+rVV10": [0.04, 0.83, 5.3, 6.6, 7.5], "optB88-vdW": [0.23, 0.81, 5.5, 6.8, 7.7], "RPBE": [0.61, 0.95, 4.0, 5.5, 6.6], "bonds_at_the_saddle": "C–H 1.87 Å", "log10_prefactor": 13.9}, {"step": "Ir(cyclo[C(CHCH3)CHCHCHCH])* → Ir* + cyclo[C(CHCH3)CHCHCHCH]*", "rev-vdW-DF2": [-0.03, 0.7, 2.7, 4.2], "r²SCAN+rVV10": [-0.05, 1.29, -0.6, 1.7, 3.3], "optB88-vdW": [0.04, 0.7, 2.7, 4.2], "RPBE": [0.49, -5.0, -2.0, 0.2], "bonds_at_the_saddle": "Ir–C 2.68 Å", "log10_prefactor": 13.0}, {"step": "cyclo[C(CHCH3)CHCHCHCH]* → cyclo[C(CHCH3)CHCHCHCH](g)", "rev-vdW-DF2": [3.68, 3.68, -19.0, -12.3, -7.5], "r²SCAN+rVV10": [4.26, 4.26, -25.1, -17.3, -11.8], "optB88-vdW": [3.48, 3.48, -16.8, -10.5, -6.0], "RPBE": [1.67, 1.67, 2.4, 5.4, 7.5], "log10_prefactor": 20.1}, {"step": "CO* → CO(g)", "times": "2", "rev-vdW-DF2": [2.18, 2.18, -6.5, -2.7, 0.0], "r²SCAN+rVV10": [2.43, 2.43, -9.2, -4.8, -1.8], "optB88-vdW": [2.13, 2.13, -6.0, -2.3, 0.4], "RPBE": [1.8, 1.8, -2.5, 0.7, 2.9], "log10_prefactor": 16.5}, {"step": "2 H* → H2*", "times": "1/2", "rev-vdW-DF2": [0.96, 1.01, 4.0, 6.0, 7.3], "r²SCAN+rVV10": [1.18, 1.19, 2.2, 4.4, 6.0], "optB88-vdW": [0.88, 0.95, 4.7, 6.5, 7.8], "RPBE": [0.77, 0.93, 4.9, 6.7, 7.9], "bonds_at_the_saddle": "H–H 0.76 Å", "log10_prefactor": 14.9}, {"step": "H2* → H2(g)", "times": "1/2", "rev-vdW-DF2": [0.05, 0.05, 11.1, 11.0, 11.0], "r²SCAN+rVV10": [0.06, 0.06, 11.0, 10.9, 10.9], "optB88-vdW": [0.06, 0.06, 11.0, 10.9, 10.9], "RPBE": [-0.02, 0.0, 11.8, 11.6, 11.5], "log10_prefactor": 11.4}, {"step": "Ir* → Ir(s)", "reaction_energy_eV": {"rev-vdW-DF2": -1.83, "r²SCAN+rVV10": -1.93, "optB88-vdW": -1.73, "RPBE": -1.72}}]}]}, "competing_reactions": {"fastest_steps_of_each_reactant_and_ligand": {"Ir(EtCp)(CO)2*": [{"step": "Ir(EtCp)(CO)2* → Ir(EtCp)(CO)* + CO*", "values": "as above"}, {"step": "Ir(EtCp)(CO)2* → Ir(CO)2* + (EtCp)*", "rev-vdW-DF2": [-0.22, 0.39, 9.1, 9.9, 10.4], "r²SCAN+rVV10": [-0.24, 0.41, 9.0, 9.7, 10.2], "optB88-vdW": [-0.21, 0.43, 8.7, 9.5, 10.0], "RPBE": [-0.48, 0.29, 10.2, 10.7, 11.1], "bonds_at_the_saddle": "Ir–C 2.39 Å", "log10_prefactor": 13.3}, {"step": "Ir(EtCp)(CO)2* → Ir(cyclo[C(CHCH3)CHCHCHCH])(CO)2* + H*", "rev-vdW-DF2": [-0.65, 0.57, 8.7, 9.5, 10.0], "r²SCAN+rVV10": [-0.85, 0.61, 8.2, 9.1, 9.7], "optB88-vdW": [-0.53, 0.59, 8.5, 9.3, 9.9], "RPBE": [-0.44, 0.62, 8.2, 9.0, 9.7], "bonds_at_the_saddle": "C–H 1.59 Å", "log10_prefactor": 14.5}, {"step": "Ir(EtCp)(CO)2* → Ir(EtCp)(CO)2(g)", "rev-vdW-DF2": [3.63, 3.63, -19.4, -12.6, -7.9], "r²SCAN+rVV10": [4.21, 4.21, -25.5, -17.7, -12.2], "optB88-vdW": [3.58, 3.58, -18.7, -12.1, -7.4], "RPBE": [1.08, 1.08, 7.8, 9.8, 11.2], "log10_prefactor": 19.4}], "(CH3)3CNH2*": [{"step": "(CH3)3CNH2* → CH3C(CH2)(CH3)NH2* + H*", "rev-vdW-DF2": [-0.23, 0.63, 7.0, 8.0, 8.7], "r²SCAN+rVV10": [-0.35, 0.56, 7.8, 8.6, 9.2], "optB88-vdW": [-0.16, 0.75, 5.7, 6.9, 7.8], "RPBE": [0.06, 0.9, 4.2, 5.7, 6.7], "bonds_at_the_saddle": "C–H 1.48 Å", "log10_prefactor": 13.5}, {"step": "(CH3)3CNH2* → (CH3)3CNH2(g)", "rev-vdW-DF2": [1.57, 1.57, 1.7, 4.4, 6.3], "r²SCAN+rVV10": [1.83, 1.83, -1.1, 2.1, 4.4], "optB88-vdW": [1.62, 1.62, 1.2, 4.0, 6.0], "RPBE": [0.43, 0.43, 13.0, 13.1, 13.1], "log10_prefactor": 18.2}], "(EtCp)*": [{"step": "(EtCp)* → cyclo[C(CHCH3)CHCHCHCH]* + H*", "rev-vdW-DF2": [-0.56, 0.42, 9.7, 10.3, 10.8], "r²SCAN+rVV10": [-0.69, 0.35, 10.5, 10.9, 11.3], "optB88-vdW": [-0.5, 0.51, 8.7, 9.5, 10.0], "RPBE": [-0.36, 0.56, 8.2, 9.0, 9.7], "bonds_at_the_saddle": "C–H 1.39 Å", "log10_prefactor": 14.0}], "CO*": [{"step": "CO* → CO(g)", "values": "as above"}, {"step": "CO* → C* + O*", "rev-vdW-DF2": [1.25, 3.12, -20.5, -14.8, -10.8], "r²SCAN+rVV10": [1.18, 3.24, -21.8, -15.9, -11.8], "optB88-vdW": [1.36, 3.23, -21.7, -15.8, -11.7], "RPBE": [1.66, 3.49, -24.5, -18.1, -13.6], "bonds_at_the_saddle": "C–O 1.82 Å", "log10_prefactor": 12.6}]}, "the_precursor_alone": {"about": "One dose and purge of the precursor on the clean face at 400 °C, in rev-vdW-DF2's simulation.", "gases_given_off_less_taken_up_per_nm2": {"CO(g)": 47, "Ir(EtCp)(CO)2(g)": -23, "cyclo[C(CHCH3)CHCHCHCH](g)": 20, "H2(g)": 19, "C2H2(g)": 0.14}, "left_on_each_nm2": {"CCHCHCCHC*": 2.3, "CCHCHC(C)CHC*": 1.0}, "one_of_its_routes": "Ir(EtCp)(CO)2(g) → Ir(s) + cyclo[C(CHCH3)CHCHCHCH](g) + 2 CO(g) + 1/2 H2(g)", "steps": [{"step": "Ir(EtCp)(CO)2(g) → Ir(EtCp)(CO)2*", "values": "as above"}, {"step": "Ir(EtCp)(CO)2* → Ir(EtCp)(CO)* + CO*", "values": "as above"}, {"step": "Ir(EtCp)(CO)* → Ir(EtCp)* + CO*", "values": "as above"}, {"step": "Ir(EtCp)* → Ir(cyclo[C(CHCH3)CHCHCHCH])* + H*", "values": "as above"}, {"step": "Ir(cyclo[C(CHCH3)CHCHCHCH])* → Ir* + cyclo[C(CHCH3)CHCHCHCH]*", "values": "as above"}, {"step": "cyclo[C(CHCH3)CHCHCHCH]* → cyclo[C(CHCH3)CHCHCHCH](g)", "values": "as above"}, {"step": "CO* → CO(g)", "times": "2", "values": "as above"}, {"step": "2 H* → H2*", "times": "1/2", "values": "as above"}, {"step": "H2* → H2(g)", "times": "1/2", "values": "as above"}, {"step": "Ir* → Ir(s)", "values": "as above"}]}, "by_thermodynamics": {"about": "Each reactant's most favourable overall reaction by itself or with the film, whatever its rate, among the calculated solids and this network's gases, by rev-vdW-DF2's free energy at 300 °C.", "Ir(EtCp)(CO)2": {"reaction": "Ir(EtCp)(CO)2(g) → Ir(s) + 23/4 C(s) + CO2(g) + 9/4 CH4(g)", "electronic energy, and free energy at 200, 300 and 400 °C with each gas at 1 bar, in eV": {"rev-vdW-DF2": [-3.76, -4.97, -5.19, -5.4], "r²SCAN+rVV10": [-3.87, -5.07, -5.3, -5.51], "optB88-vdW": [-3.78, -4.99, -5.21, -5.42], "RPBE": [-2.79, -4.0, -4.22, -4.43]}, "agreement": "The functionals agree on the sign at 300 °C, where they differ by up to 1.08 eV, or 22% of its mean size."}, "(CH3)3CNH2": {"reaction": "(CH3)3CNH2(g) → 5/4 C(s) + 1/2 N2(g) + 11/4 CH4(g)", "electronic energy, and free energy at 200, 300 and 400 °C with each gas at 1 bar, in eV": {"rev-vdW-DF2": [-0.53, -2.19, -2.48, -2.77], "r²SCAN+rVV10": [-0.49, -2.15, -2.44, -2.73], "optB88-vdW": [-0.62, -2.29, -2.58, -2.87], "RPBE": [-0.92, -2.58, -2.88, -3.17]}, "agreement": "The functionals agree on the sign at 300 °C, where they differ by up to 0.44 eV, or 17% of its mean size."}}, "decomposition_in_the_gas": {"method": "Single points in Gaussian bases in our DFT code, on PBE0-D3(BJ) structures, for the single steps that a search with the learned potential OrbMol-v2 found likeliest. Saddles have transition-state theory's rates, and bonds that break without one a ceiling, from rejoining at every collision. The rates are for 10 Pa of the vapour in 100 Pa of N2, and are forward ones alone, so less is lost where the products rejoin. Surfaces, chains and routes of several steps aren't counted, and can be far faster. Against 5 measured rates of silanes' and aluminium alkyls' eliminations at high pressure, the rates were off by a mean factor of 18.1 in ωB97M-V, 19.8 in PBE0-D3(BJ) and 86.0 in r²SCAN-D4. As free-energy barriers, in ωB97M-V, 8 differences between them of over 0.2 eV (0.68 on average) were 29% off, and 100% had the right sign. So ωB97M-V missed our pass mark (tenfold, with differences under 50% off and 85% right in sign). No transition metal's rate was checked, nor the slowing at low pressure. These rates aren't in the simulation.", "Ir(EtCp)(CO)2": {"fastest_at_400_°C": "Ir(EtCp)(CO)2 → Ir(EtCp)(CO) + CO", "doubts": ["Some of these results are doubtful; see the notes after them."], "log10 of a ceiling on the calculated channels' forward rate per second at 200, 300 and 400 °C": {"ωB97M-V": [-11.0, -5.8, -2.2], "PBE0-D3(BJ)": [-13.9, -8.2, -4.2], "r²SCAN-D4": [-14.0, -8.2, -4.2], "ωB97M(2)": [-13.7, -8.0, -4.0], "CCSD(T)": [-12.3, -6.9, -3.1]}, "notes_on_the_results": {"doubts": ["The fastest channel, Ir(EtCp)(CO)2 → Ir(EtCp)(CO) + CO, needs a change of spin, so its real rate may be lower by many powers of ten."]}}, "(CH3)3CNH2": {"fastest_at_400_°C": "(CH3)3CNH2 → CH3C(CH3)NH2 + CH3", "log10 of a ceiling on the calculated channels' forward rate per second at 200, 300 and 400 °C": {"ωB97M-V": [-17.9, -11.6, -7.0], "PBE0-D3(BJ)": [-16.1, -9.9, -5.6], "r²SCAN-D4": [-13.8, -7.9, -3.9], "ωB97M(2)": [-18.6, -12.3, -7.6], "CCSD(T)": [-18.3, -11.8, -7.1]}}}}, "simulated_growth": {"about": "Simulated every 25 °C. Growth is the metal's atoms a nm² in the last cycle, and counts from 0.15. It's unlimited, as in chemical vapour deposition, if it's over 30 or if a dose of the precursor by itself still deposits over a quarter as much after 200 to 1,900 s of it, on the shared steps, which lack any traps or routes that this cycle's add. That deposit may then still be changing, by tenfold or more. What one reactant deposits otherwise is named at about that share, and etching is a net loss of the metal. Such rates assume an endless supply of gas. Self-limited growth needn't be saturated, since the cycle may clear the residues that stop a reactant by itself. A window is where growth is self-limited, the metal's share of the deposit is within 9 at.% of the film's, the precursor doesn't go on depositing with its residues, and no foreign solid is named. One is named only if it's favoured at the end of every dose (in unlimited growth, of the precursor's), among the elements and the incomplete set of compounds, nearly all binary, that were calculated. The face also has to hold over one atom a nm² of each of its foreign elements, even if only in whole ligands, so a solid may be favoured within a window too. Of several, the one that gains most for each of its atoms is named, though another may be more stable. Where the cycles swing, and no solid passes that test in all of them, one that passes it in over half of them is named. Wherever growth passed those tests as self-limited, up to five cycles were also run with the precursor's dose 100 times as long, and likewise with that of any co-reactant with Al or Zn. The precursor's part of a deposit is its metal, and that co-reactant's is all the rest. Unless that part was then under 4.5 atoms a nm², or under 7.5 times the usual growth, whole runs followed with the dose 10 and 100 times as long, and one that swings gives its mean. A rise from one length to the next is steep if each usual dose's length adds over 0.15 atoms a nm², and over a quarter of the usual growth. Growth doesn't count as self-limited where that part passes 45 atoms a nm² (80 for the precursor on a metal, with a co-reactant of Si or B, or with one of Al or Zn where the precursor alone deposits under 0.15) with or after a steep rise, even if it then levels off. Where the hundredfold dose gave under 45, but over 13.5 and over 22.5 times the usual growth, a dose 1,000 times as long was run too, which counts only if its own rise is steep. All those runs start from the clean face, which a longer dose can poison sooner, so a rise can be missed. The amounts are given up to 400 °C, and not for the further runs. All four functionals put every checked deposition from a halide, a carbonyl or RuO4 too far uphill, by about half of its enthalpy's mean size, so a lack of growth, or etching, may be false even where they agree.", "doubt": "As the precursor lands, a ligand already lets go of much of its hold on the metal, so its binding includes that, and its first barriers aren't those of the whole molecule. Whether a search finds such a form is partly chance, and can make similar precursors' binding differ by over 2 eV. The precursor's carbon has no sink in the model's main runs, so any that stays shuts the face, and limits the growth by assumption. A lack of deposition by the precursor alone, or a window's upper end, is therefore no sign that it's stable. In the other limit, if its carbon can also become graphite with no barrier, which may be too easy, the precursor alone first goes on depositing at 225 °C in rev-vdW-DF2. Only bare C atoms and chains become graphite, so any other fragments can jam the face, and delay that by over 100 K. Growth counts as self-limited at 300 to 350 °C in rev-vdW-DF2; 325 to 425 °C in optB88-vdW, though it's unlimited at a lower temperature. Only thresholds tell the two apart, so it may still rise in step with the dose. ", "rev-vdW-DF2": {"outcomes": {"50 °C": "no growth of Ir", "75 to 225 °C": "no growth of Ir, with solid C favoured", "250 to 275 °C": "unlimited growth, with solid C favoured", "300 to 350 °C": "self-limited growth, with solid C favoured", "375 to 575 °C": "no growth of Ir, with solid C favoured", "600 to 650 °C": "unlimited growth, with solid C favoured"}, "°C": [100, 150, 200, 250, 300, 350, 400], "Ir in a cycle": [0, 0, 0.038, 0.34, 1.7, 0.29, 0], "Ir from the precursor alone, with no sink for its carbon": [0, 0.0062, 0.027, 0.28, 0.052, 0, 0], "Ir from the precursor alone, if its residues can form solids, and its carbon graphite, with no barrier": [0, 0.0062, 0.029, 0.74, 1.4, 2.1, 43], "atoms a nm² in a cycle with longer doses of Ir(EtCp)(CO)2": {"300 °C, where a longer dose's amounts are still changing": {"times as long": [1, 10, 100], "Ir": [1.7, 1.4, 0.93]}, "325 °C, where a longer dose's amounts are still changing": {"times as long": [1, 10, 100], "Ir": [1.3, 0.44, 0]}}, "still_changing_in_the_last_cycle": "225 and 275 to 350 °C", "earlier_cycles_that_did_grow_where_the_last_doesn't,_if_ten_or_more": {"225 °C": 70, "375 °C": 28}, "C left in broken ligands by its first dose": [13, 20, 20, 20, 20, 20, 21], "at_225_°C_where_the_cycles_give_no_growth": {"left_on_each_nm2": {"CCHCHC(C)CHC*": 2.8, "CCHCHCCHC*": 0.13}, "most_limiting_step": "None was confirmed. Making Ir(cyclo[C(CHCH3)CHCHCHCH])* → Ir* + cyclo[C(CHCH3)CHCHCHCH]* ten times faster both ways raises the growth a few cycles later from 0.13 to 0.45, the most of 7 tried that pile up no residue, but that gain fades. Over the last 20 of 200 more cycles the mean growth is 0.12 with that haste, and 0.11 without. No other step was followed so long."}}, "r²SCAN+rVV10": {"outcomes": {"50 to 75 °C": "no growth of Ir", "100 to 650 °C": "no growth of Ir, with solid C favoured"}, "°C": [100, 150, 200, 250, 300, 350, 400], "Ir in a cycle": [0, 0, 0, 0.024, 0.086, 0.037, 0], "Ir from the precursor alone, with no sink for its carbon": [0.0088, 0, 0, 0.018, 0.029, 0.014, 0], "Ir from the precursor alone, if its residues can form solids, and its carbon graphite, with no barrier": [0.0088, 0, 0, 0.03, 0.16, 8.4, 0.91], "still_changing_in_the_last_cycle": "275 to 350 °C", "earlier_cycles_that_did_grow_where_the_last_doesn't,_if_ten_or_more": {"300 °C": 57, "325 °C": 56, "350 °C": 45, "375 °C": 26}, "where_the_layer_swings_from_cycle_to_cycle_so_that_the_last_ones'_mean_is_given": "650 °C", "C left in broken ligands by its first dose": [13, 15, 20, 20, 20, 20, 21], "at_400_°C_where_the_cycles_give_no_growth": {"left_on_each_nm2": {"CCHCHCCHC*": 3.2, "CCHCHC(C)CHC*": 0.33}, "most_limiting_step": "The face is still slowly filling with C, of which the doses remove less than they bring."}}, "optB88-vdW": {"°C": [100, 150, 200, 250, 300, 350, 400], "Ir in a cycle": [0.041, 0.072, 0.47, 5.8, 25, 9.6, 3.7], "Ir from the precursor alone, with no sink for its carbon": [0.026, 0.037, 0.37, 3.9, 9.9, 0, 0], "Ir from the precursor alone, if its residues can form solids, and its carbon graphite, with no barrier": [0.026, 0.037, 0.37, 4.9, 18, 210, 350], "atoms a nm² in a cycle with longer doses of Ir(EtCp)(CO)2": {"325 °C, where a longer dose's amounts are still changing": {"times as long": [1, 10, 100], "Ir": [23, 27, 24]}, "350 °C, where a longer dose's amounts are still changing": {"times as long": [1, 10, 100], "Ir": [9.6, 17, 29]}, "375 °C, where a longer dose's amounts are still changing": {"times as long": [1, 10, 100], "Ir": [5.9, 9.8, 0]}}, "still_changing_in_the_last_cycle": "75 to 150 and 225 to 425 °C", "earlier_cycles_that_did_grow_where_the_last_doesn't,_if_ten_or_more": {"100 °C": 33, "125 °C": 40, "150 °C": 33, "175 °C": 33}, "C left in broken ligands by its first dose": [11, 17, 19, 19, 19, 20, 21], "at_175_°C_where_the_cycles_give_no_growth": {"left_on_each_nm2": {"CCHCHC(C)CHC*": 2.8}, "most_limiting_step": "None was confirmed. Making Ir(cyclo[C(CHCH3)CHCHCHCH])(CO)2* → Ir(CO)2* + cyclo[C(CHCH3)CHCHCHCH]* ten times faster both ways raises the growth a few cycles later from 0.12 to 1, the most of 8 tried that pile up no residue, but that gain fades. Over the last 20 of 200 more cycles the mean growth is 0.12 with that haste, and 0.1 without. No other step was followed so long."}}, "RPBE": {"outcomes": {"50 to 75 °C": "no growth of Ir", "100 to 275 °C": "no growth of Ir, with solid C favoured", "300 to 650 °C": "unlimited growth, with solid C favoured"}, "°C": [100, 150, 200, 250, 300, 350, 400], "Ir in a cycle": [0, 0, 0, 0.0088, 0.24, 1.9, 4.3], "Ir from the precursor alone, with no sink for its carbon": [0, 0, 0, 0, 0.078, 1.1, 4.4], "Ir from the precursor alone, if its residues can form solids, and its carbon graphite, with no barrier": [0, 0, 0, 0, 0.078, 1.1, 6.2], "C left in broken ligands by its first dose": [0, 0.056, 0.37, 1.6, 5.1, 6.5, 1.2], "at_275_°C_where_the_cycles_give_no_growth": {"left_on_each_nm2": {"Ir(EtCp)*": 1.4, "Ir(cyclo[C(CHCH3)CHCHCHCH])*": 0.95}, "most_limiting_step": "Ir(cyclo[C(CHCH3)CHCHCHCH])* → Ir* + cyclo[C(CHCH3)CHCHCHCH]*, in the dose and purge of (CH3)3CNH2. Made ten times faster both ways, it raises the growth a few cycles later from 0.05 to 0.27, the most of 7 tried that pile up no residue. Over the last 20 of 200 more cycles the mean growth is 0.26 with that haste, and 0.05 without. It makes a bare adatom, which real growth may not need."}}, "rev-vdW-DF2, if every adsorbate crowds every other": {"50 to 75 °C": "no growth of Ir", "100 °C": "unlimited growth", "125 to 300 °C": "unlimited growth, with solid C favoured", "325 to 375 °C": "self-limited growth, with solid C favoured", "400 to 475 °C": "no growth of Ir, with solid C favoured", "500 to 650 °C": "unlimited growth, with solid C favoured"}}, "one_simulated_cycle": {"about": "Cycle 100 of rev-vdW-DF2's simulation at 325 °C, on each nm². Only the largest amounts are given.", "doses": [{"dose": "Ir(EtCp)(CO)2", "gases_given_off_less_taken_up": {"CO(g)": 2.6, "Ir(EtCp)(CO)2(g)": -1.3, "cyclo[C(CHCH3)CHCHCHCH](g)": 1.3, "H2(g)": 0.65}, "left_after_its_purge": {"CCHCHCCHC*": 3.0, "CCHCHC(C)CHC*": 0.44}}, {"dose": "(CH3)3CNH2", "gases_given_off_less_taken_up": {}, "left_after_its_purge": {"CCHCHCCHC*": 3.0, "CCHCHC(C)CHC*": 0.45}}]}, "simulated_window_up_to_400_°C": {"rev-vdW-DF2": "none", "r²SCAN+rVV10": "none", "optB88-vdW": "none", "RPBE": "none", "agreement": "No functional has one.", "rev-vdW-DF2, if every adsorbate crowds every other": "none", "self-limited growth, without the window's other conditions": {"rev-vdW-DF2": "300 to 350 °C", "r²SCAN+rVV10": "none", "optB88-vdW": "325 to 400 °C", "RPBE": "none"}}}